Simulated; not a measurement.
{"formula": "Sr2MgBiP", "space_group": "Cmc2_1", "property": "electronic permittivity and Born charges", "method": {"name": "HSE06 perturbation theory, with the ions held, on the structure from r²SCAN+rVV10", "program": "dft", "known_error": "In our tests of HSE06 on 19 crystals without moments, the electronic permittivity was typically 2% from the measured one, and at worst 35% too low."}, "notes": ["The indices and the reflectance, at normal incidence, hold well below the gap and above the vibrations, and the polarisability is by Clausius and Mossotti's relation. A single permittivity is a mean over directions, and the single index and the reflectance follow from the mean electronic permittivity. The principal indices are listed lowest first, and the birefringence is their spread.", "Tensors have x along a and y in the plane of a and b, and a Born tensor is that of the atom at its site's listed position, with a row for each direction of the field. An element's sites are numbered in the structure's order.", "The structure's stability wasn't tested in HSE06.", "The values leave out spin–orbit coupling.", "The remaining notes are on the crystal's structure and ground state.", "Without spin–orbit coupling, the gap in r²SCAN+rVV10 of a compound of Pb, Bi or Po can be far wider than the real one, as it is in PbTe and Bi₂Te₃.", "With spin–orbit coupling a gap in r²SCAN+rVV10 is usually too narrow, so it needn't be nearer the real one than the gap without."], "caution": "Some of these results are doubtful; see the notes after them.", "structure": {"cell": {"a": 4.61, "b": 17.952, "c": 7.298}, "sites": [["Sr", "4a", 0, 0.0231, 0], ["Sr", "4a", 0, 0.1891, 0.2818], ["Mg", "4a", 0, 0.4083, 0.1444], ["Bi", "4a", 0, 0.1749, 0.7551], ["P", "4a", 0, 0.4454, 0.7905]], "relaxed_in": "r²SCAN+rVV10", "starting_structure": "a calculated one from the Open Quantum Materials Database"}, "values": {"electronic_permittivity": 8.43, "refractive_index": 2.9, "principal_refractive_indices": [2.845, 2.908, 2.954], "birefringence": 0.109, "reflectance_below_the_gap": 0.238, "electronic_polarisability_Å3_per_formula_unit": 25.7, "electronic_permittivity_tensor": [[8.73, 0, 0], [0, 8.46, 0], [0, 0, 8.09]], "born_charges_e": [{"site": "Sr1", "mean": 2.06, "tensor": [[2.36, 0, 0], [0, 1.76, -0.17], [0, -0.24, 2.06]]}, {"site": "Sr2", "mean": 2.48, "tensor": [[2.25, 0, 0], [0, 2.87, -0.24], [0, -0.36, 2.32]]}, {"site": "Mg", "mean": 1.67, "tensor": [[1.9, 0, 0], [0, 1.61, -0.19], [0, 0.05, 1.49]]}, {"site": "Bi", "mean": -2.76, "tensor": [[-2.84, 0, 0], [0, -2.94, -0.05], [0, 0, -2.49]]}, {"site": "P", "mean": -3.45, "tensor": [[-3.67, 0, 0], [0, -3.29, 0.42], [0, 0.35, -3.37]]}]}, "ground_state": {"method": "r²SCAN+rVV10", "program": "dft", "energy_above_hull_meV_per_atom": 68, "magnetic_order": "none"}, "notes_on_the_results": {"notes": ["The field's k-mesh was a little too coarse. So the response is corrected by two thirds of the change that r²SCAN shows from that mesh to a converged one, since HSE06's electronic permittivity changed by about that share in our tests. Uncorrected, its mean is 8.24.", "Where the gap without exact exchange is narrow or closed, as it is here, HSE06's electronic permittivity can be far off."]}, "run_times": {"this_property": ["HSE06 single point (10 atoms, 36 k-points): 98 s on 16 vCPUs (AMD EPYC).", "HSE06 DFPT permittivity and Born charges with their ground state (10 atoms, 36 k-points): 25 min on 16 vCPUs (AMD EPYC).", "r²SCAN DFPT permittivity and Born charges with their ground state, 2 runs (10 atoms): 73 s (36 k-points) and 8.1 min (120 k-points, 1,152-point k-mesh for the field's response in a reduced basis) on 16 vCPUs.", "Together these used 9.6 vCPU-hours."]}}